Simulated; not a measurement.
{"material": "amorphous Hf₆₉Lu₂₄Zr₇ oxide", "nominal_atomic_percent": {"Hf": 23.96, "Lu": 8.33, "O": 65.28, "Zr": 2.43}, "how_its_cells_were_made": "The learned potential PET-MAD-S 1.6 cooled 6 melts of about 100 atoms (starting temperature 4300 to 4500 K) at 94 to 300 K/ps, with its pressure corrected to DFT's, to 45% of their starting temperature, and then to 300 K in a few ps. VASP, in r²SCAN+rVV10 without spin, then relaxed each glass's atoms and volume at 0 K. Springs kept the hot anions from pairing. So fast a quench leaves more disorder than a real glass has, and the composition may really crystallise or unmix.", "cell": "Number 6 of 6. One cell's values scatter about the glass's.", "atoms_in_the_cell": {"Hf": 24, "Lu": 8, "O": 66, "Zr": 3}, "structure": {"method": "A learned potential's quench, last relaxed in r²SCAN+rVV10 by our DFT code.", "cubic_cell_side_angstrom": 11.079, "positions_angstrom": {"Hf": [[8.33, 10.55, 3.71], [0.45, 6.71, 6.94], [10.81, 10.01, 6.75], [8.1, 10.97, 9.6], [0.26, 4.59, 4.05], [3.64, 2.93, 5.29], [3.66, 8.6, 6.2], [5.77, 5.55, 4.94], [4.76, 0.84, 2.28], [9.99, 7.19, 9.82], [8.81, 1.23, 6.58], [2.91, 5.59, 2.71], [0.71, 2.78, 6.9], [7.21, 8.48, 0.16], [10.01, 5.05, 1.13], [6.99, 5.84, 9.47], [3.15, 9.35, 1.2], [9.23, 7.22, 4.44], [9.0, 4.63, 6.71], [10.39, 9.18, 1.2], [3.24, 0.68, 7.93], [5.84, 8.67, 3.04], [1.27, 8.19, 3.67], [8.5, 3.41, 3.79]], "Lu": [[4.26, 3.26, 10.76], [1.2, 4.18, 9.83], [6.0, 2.85, 7.86], [4.32, 6.66, 10.84], [6.3, 4.56, 1.65], [3.6, 5.63, 7.7], [9.75, 1.64, 1.46], [1.72, 8.95, 9.13]], "O": [[5.18, 8.44, 1.01], [2.43, 1.82, 6.51], [1.61, 10.31, 7.38], [1.28, 9.41, 1.98], [4.35, 10.26, 7.09], [9.46, 5.55, 3.22], [9.92, 3.22, 8.05], [8.39, 1.55, 3.34], [6.49, 6.39, 0.29], [7.53, 4.47, 8.08], [6.6, 4.08, 3.72], [10.4, 8.07, 3.02], [7.99, 7.59, 9.43], [10.39, 5.78, 5.55], [2.66, 10.8, 9.65], [7.29, 0.18, 5.75], [10.88, 8.22, 5.53], [7.51, 9.19, 2.0], [8.41, 1.47, 10.84], [10.93, 8.29, 8.11], [6.35, 3.86, 10.17], [5.2, 6.5, 8.87], [8.31, 3.84, 1.6], [10.12, 3.38, 5.36], [7.7, 1.62, 8.35], [2.91, 7.53, 2.44], [3.26, 0.38, 1.0], [4.79, 4.2, 6.53], [2.38, 7.47, 7.52], [5.34, 2.52, 1.43], [10.46, 3.28, 2.75], [9.35, 7.29, 0.74], [4.2, 9.93, 2.78], [9.64, 10.69, 5.22], [7.8, 2.96, 5.95], [7.8, 8.57, 4.35], [0.09, 0.37, 0.37], [7.76, 5.86, 5.52], [3.24, 4.96, 9.72], [1.67, 3.54, 5.03], [3.99, 4.56, 4.06], [4.14, 1.44, 4.04], [2.22, 2.94, 0.24], [1.38, 4.83, 7.55], [2.33, 9.19, 4.93], [4.35, 2.0, 9.04], [5.73, 6.65, 3.29], [0.19, 5.83, 10.65], [5.2, 9.11, 4.98], [9.22, 10.6, 7.93], [6.5, 9.98, 10.07], [8.8, 5.17, 10.39], [6.29, 11.0, 3.35], [4.89, 1.62, 6.49], [8.94, 9.7, 10.86], [10.86, 1.07, 6.68], [10.42, 3.29, 10.99], [0.24, 8.6, 10.58], [4.14, 5.07, 1.21], [9.72, 10.72, 2.34], [1.39, 2.14, 8.84], [4.5, 6.77, 6.0], [1.05, 5.09, 2.15], [1.58, 6.29, 4.38], [9.97, 5.99, 8.02], [2.98, 8.21, 10.62]], "Zr": [[1.69, 1.13, 10.74], [8.69, 3.21, 9.78], [5.42, 0.04, 5.33]]}}, "density": {"method": "The volume that VASP's r²SCAN+rVV10 gave after the learned potential's quench.", "known_error": "It was 4% from the measured density (root mean square) in 45 oxide glasses and dense films.", "g_per_cm3": 8.56}, "thermal_conductivity": {"method": "Calculated by the harmonic theory of Allen and Feldman, in r²SCAN+rVV10 without spin, by our plane-wave PAW DFT code. That relaxed the cell's atoms again at its volume, to 0.003 eV/Å, and found its force constants by perturbation theory, at 500 eV and Γ. They were interpolated to 4×4×4 wavevectors, with the long-ranged forces of the Born charges. A mode's diffusivity sums its couplings to the others by the heat flux, and we gave that sum's delta function a Gaussian's standard deviation of 1.1 meV, which is four spacings of the lower half of the modes. The modes have Bose–Einstein statistics, and the structure is frozen at every temperature. Anharmonicity, the long free paths of sound waves, any electrons' heat and a film's interfaces are left out.", "known_error": "It usually reads low, and it failed its check on films. For about 55 bulk oxide glasses at room temperature, it gave a median 0.8 of the measured value, and 0.65 to 1.1 for eight in ten. About a quarter of those were measured as diffusivities, which we multiplied by our own heat capacities. For 19 oxide and nitride films the median was 0.8 too, but that range was 0.5 to 1.6, and it predicted the changes between one laboratory's films no better than assuming none. In–Zn and In–Ga–Zn oxides read 0.45 to 0.75, and no oxide of Hf or Zr could be checked. Other temperatures are nearly unchecked, and the cold values can be much lower still, as Si₃N₄'s was at 100 K.", "at_300_k_w_per_m_k": 0.762, "along_x_y_and_z_at_300_k_w_per_m_k": [0.747, 0.777, 0.763], "by_temperature_w_per_m_k": {"100 K": 0.386, "150 K": 0.526, "200 K": 0.631, "250 K": 0.708, "300 K": 0.762, "400 K": 0.83, "500 K": 0.868, "600 K": 0.89}}, "dielectric_response": {"method": "Perturbation theory in r²SCAN+rVV10 by our DFT code, on a shifted 2×2×2 mesh, with the ions' part from the harmonic modes at Γ. One soft mode can dominate that part in a cell.", "known_error": "These weren't themselves checked against measurements. In 356 oxide cells both constants were a median 2% above those of a method in VASP, whose static constant erred by about 25% against measured oxides. That one was 1.6 to 1.8 times too high for five of nine films with much La or Zr, and only 0.4 to 0.6 of the four highest measured constants, those of Nb₂O₅, SrTa₂O₆, LaLuO₃ and a bismuth borate.", "electronic_dielectric_constant": 4.06, "static_dielectric_constant": 17.4, "mean_born_charges_e": {"Hf": 4.84, "Lu": 3.7, "O": -2.42, "Zr": 4.66}}, "notes_on_the_results": {"remarks": ["1 of the 6 melts showed Bragg peaks at first, and ended amorphous only when cooled again, faster."]}, "run_times": ["r²SCAN+rVV10 relaxation, perturbation theory with a field and Allen–Feldman sums in our DFT code (101 atoms): 963 s on 16 vCPUs (AMD EPYC)."]}